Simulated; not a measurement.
{"formula": "Ca6HfO8", "space_group": "Fm-3m", "property": "point defect", "of": {"defect": "Nb on Hf's site"}, "method": {"name": "r²SCAN supercell at one k-point, searched from several starting structures in PBEsol, relaxed in VASP, given its energies by single points in our DFT code, corrected for its size, and set against HSE06's band edges", "program": "VASP 6.6.1 for the supercells' structures, with our DFT code for their energies, our DFT code for the band edges and the permittivity, and pydefect 0.10.1 for the correction", "known_error": "Twenty donors' levels were 0.15 eV from measured ones on average, but the seven deeper than 0.1 eV were 0.4 off and the worst 1.4; formation energies were 0.5 eV off for Schottky and Frenkel pairs, nearly all in halides, and a like calculation of neutral oxygen vacancies was 0.8 eV off. All those tests but the oxygen vacancies' had VASP's energies for the supercells, and not our DFT code's. The cells weren't relaxed again in our DFT code, which would usually change the energies only slightly. A capture's relaxation and emission peak are more sensitive to that."}, "notes": ["Where Nb has a partly filled d or f shell, its levels are less sure, since r²SCAN misplaces such a shell.", "The remaining notes are on the crystal's structure and ground state.", "The gap in r²SCAN is typically 20 to 30% too narrow, by our tests."], "values": {"host_band_gap_eV": 5.85, "stable_charges": [1, 0, -1, -2], "transition_levels": [{"charges": "+1/0", "above_valence_band_eV": 4.56, "below_conduction_band_eV": 1.29}, {"charges": "0/-1", "above_valence_band_eV": 5.08, "below_conduction_band_eV": 0.76}, {"charges": "-1/-2", "above_valence_band_eV": 5.48, "below_conduction_band_eV": 0.36}], "formation_energy_with_fermi_level_at_valence_band_top_eV": {"+1": -3.96, "0": 0.6, "-1": 5.68, "-2": 11.17, "-3": 17.94}, "formation_energy_with_fermi_level_in_mid_gap_eV": -1.04, "growth_for_these_energies": {"favours_the_defect": "most", "chemical_potentials_from_elements_at_0_K_eV": {"Nb": -0.39, "Hf": -2.98}, "in_equilibrium_with": ["the phases into which the crystal would decompose, in its place", "solid CaO from the Materials Project", "solid CaHfO₃ from the Materials Project", "solid CaNb₂O₄ from the Materials Project", "solid Ca₄Nb₂O₉ from the Materials Project"]}, "unpaired_electrons": {"+1": 0, "0": 1, "-1": 2, "-2": 3}, "capture_of_a_carrier": {"charge_before": 0, "captures": "hole", "zero_phonon_line_eV": 4.56, "relaxation_energy_eV": 1.17, "mean_phonon_energy_meV": 68, "huang_rhys_factor": null, "classical_barrier_to_nonradiative_capture_eV": null, "emission_peak_if_radiative_eV": 3.39, "emission_width_at_300_K_eV": 0.71}}, "structure": {"cell": {"a": 9.529}, "sites": [["Ca", "24d", 0, 0.25, 0.25], ["Hf", "4a", 0, 0, 0], ["O", "8c", 0.25, 0.25, 0.25], ["O", "24e", 0.2202, 0, 0]], "relaxed_in": "r²SCAN", "starting_structure": "a calculated one from the Materials Project"}, "ground_state": {"method": "r²SCAN", "program": "our DFT code", "energy_above_hull_meV_per_atom": 12, "magnetic_order": "none"}, "notes_on_the_results": {"notes": ["Charges from +1 to −3 were calculated, in a supercell of 60 atoms whose images lie 9.5 Å apart. There, at one mean-value k-point, away from Γ, VASP relaxed 18 defect structures with PBEsol, and then, with r²SCAN, the best at each charge that the defect held. A relaxation stops, often at its first step in the second functional, once it is predicted to gain under 4 meV more in the first or 8 meV in the second, and that gain is counted. One that runs out of steps may have up to 50 meV left. The size correction (after Kumagai and Oba) uses a static permittivity of 12.4.", "Aligned by the mean electrostatic potential, HSE06's valence-band top lies 0.72 eV below r²SCAN's, and its conduction-band bottom 0.39 eV above r²SCAN's, whose gap is 4.73 eV with the supercell's settings. These values leave out spin–orbit coupling, which narrows the ground state's gap by 0.04 eV. Unless it is said below, a deep level stays put while those edges move, so its depth changes by that edge's shift.", "The formation energies and levels are from single points in our DFT code with r²SCAN, at the same k-point, on the structures that VASP relaxed: the perfect cell's and the defect's at charges of +1, 0, −1, −2 and −3. The elements' energies are our DFT code's too, as the chemical potentials are. The structures, the spins, the orbitals that decide which states count and the relaxation that follows a capture are VASP's. So are r²SCAN's own gap and band edges above, and the energy by which the perfect crystal traps a carrier, which therefore compares only roughly with the energies here.", "At a charge of +1, it has 6 O at 2.03 Å, where Hf had 6 O at 2.10 Å. At a charge of 0, with one unpaired electron and 82% of the atoms' spin on one Nb, it has 6 O at 2.04 to 2.15 Å, where Hf had 6 O at 2.10 Å. At a charge of −1, with two unpaired electrons and 85% of the atoms' spin on one Nb, it has 6 O at 2.15 to 2.26 Å, where Hf had 6 O at 2.10 Å. At a charge of −2, with three unpaired electrons and 83% of the atoms' spin on one Nb, it has 6 O at 2.28 Å, where Hf had 6 O at 2.10 Å.", "These energies put the crystal 12 meV per atom above its competing phases of other formulas, which is within the functional's error, so it is taken as level with them, which narrows the chemical potentials' range or fixes them.", "At a charge of 0 the defect can capture a hole from the valence-band top, which frees 4.56 eV. The atoms then move, by 1.3 amu^½ Å in mass-weighted distance, and give 1.17 eV to phonons, so the emission peaks at 3.39 eV. Of that relaxation, 0.43 eV is the correction for the cell's size, mostly for the ions' polarisation beyond it. The motion and its forces are only those within the cell. By the forces that set off that motion, the phonons' mean energy is 68 meV. That makes the band 0.66 eV wide at half its height in the cold, and 0.71 eV at 300 K. The classical barrier to capture and the Huang–Rhys factor are too sensitive to the small forces that were left on the initial structure to be given. Any error in HSE06's gap passes into these energies. Stiff modes rule the phonons' mean energy, so a Huang–Rhys factor made from it would be a lower bound. This isn't the light of a transition within Nb's own d or f shells, which wasn't calculated. The hole is taken from its band's edge, though by this method it first traps itself in this crystal, by 0.51 eV, which would lower the zero-phonon line by as much. In our tests in GaN, this method's emission peaks were 0.15 to 0.9 eV too low.", "O₂ is taken as no richer than at 1000 K and 1 bar, and all else is at 0 K. With the Fermi level less than 3.96 eV above the valence-band top, or less than 0.26 eV below the conduction-band bottom, its energy is below zero, so it would form until it had pushed the Fermi level back.", "At a charge of −3, where it isn't stable, the last carriers may be the band's own, which only so small a cell holds near the defect. The level (−1/−2) lies inside r²SCAN's own conduction band, and would leave the gap if it moved with that edge to HSE06's. Each charge's spin was chosen at a k-point that splits degenerate levels, and in PBEsol unless another came close there, so a higher one may be the true one. Only the nearest neighbours are listed, so longer bonds may be left out. HSE06 often makes so wide a gap too narrow, by a few tenths of an eV or, in the widest, by over 2 eV, so levels may lie further from one edge or both than is given, and one just inside the true gap may be missed. The edges' error also passes into the formation energies of charged states, and of those with a shallow or localised carrier."]}, "run_times": {"this_property": ["Our DFT code, r²SCAN single point, 7 runs: from 7 s (15 atoms, 4×4×4 k-mesh) to 52 s (60 atoms, 1 k-point, spin-polarised) on 4 vCPUs, summing to 3.8 min.", "Our DFT code, HSE06 single point (15 atoms, 3×3×3 k-mesh): 24 s on 16 vCPUs (AMD EPYC).", "Our DFT code, r²SCAN single point with band energies (15 atoms, 5×5×5 k-mesh, bands at 4 k-points): 7 s on 4 vCPUs (AMD EPYC).", "Our DFT code, r²SCAN DFPT Γ-point phonons, permittivity and Born charges with their ground state (15 atoms, 4×4×4 k-mesh, further k-points of its own for the field's response): 23 s on 16 vCPUs (AMD EPYC).", "pydefect, finite-size charge corrections, 23 runs: 2 to 3 s each on 4 vCPUs (AMD EPYC), summing to 61 s.", "Its runs, timed or not, include those on the perfect crystal, and any on an element, but not those behind its hull of competing phases."]}}